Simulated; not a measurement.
{"formula": "Pd8Ge2As", "space_group": "C2/m", "property": "electric field gradients and quadrupole couplings", "method": {"name": "r²SCAN", "program": "dft", "known_error": "In our tests on 74 crystals, 83 quadrupole couplings of various elements lay typically 10% from the measured ones, and within 25% four times in five, though small ones can be far off."}, "notes": ["The gradients are for atoms at rest. Vzz is the tensor's principal value of largest size. A coupling is the size of eQVzz/h, for the isotope's tabulated quadrupole moment Q (Stone, IAEA, INDC(NDS)-0833, 2021). A site's number counts its element's sites in the structure's order."], "caution": "Some of these results are doubtful; see the notes after them.", "values": {"sites": {"Pd1": {"Vzz_1e21_V_per_m2": null}, "Pd2": {"Vzz_1e21_V_per_m2": null}, "Pd3": {"Vzz_1e21_V_per_m2": null}, "Pd4": {"Vzz_1e21_V_per_m2": null}, "Ge": {"Vzz_1e21_V_per_m2": -1.77, "asymmetry": 0.63, "isotope": "73Ge", "quadrupole_coupling_size_MHz": 8.39, "highest_NQR_line_MHz": 1.35}, "As": {"Vzz_1e21_V_per_m2": 2.1, "asymmetry": 0.7, "Vzz_axis": "at 60° to its shortest bond (to Pd)", "isotope": "75As", "quadrupole_coupling_size_MHz": 15.8, "highest_NQR_line_MHz": 8.51}}}, "structure": {"cell": {"a": 14.812, "b": 4.108, "c": 5.785, "beta": 108.05}, "sites": [["Pd", "4i", 0.0928, 0, 0.4501], ["Pd", "4i", 0.1658, 0, 0.9659], ["Pd", "4i", 0.2957, 0, 0.6929], ["Pd", "4i", 0.4727, 0, 0.2215], ["Ge", "4i", 0.3196, 0, 0.3014], ["As", "2a", 0, 0, 0]], "relaxed_in": "r²SCAN", "starting_structure": "a calculated one from the Alexandria database"}, "ground_state": {"method": "r²SCAN", "program": "dft", "energy_above_hull_meV_per_atom": 5, "magnetic_order": "none"}, "notes_on_the_results": {"notes": ["In 10²¹ V/m², Vzz comes out as −3.87 (asymmetry 0.94) at Pd1, +1.47 (asymmetry 0.68) at Pd2, +2.87 (asymmetry 0.15) at Pd3 and +5.46 (asymmetry 0.63) at Pd4. That isn't given as a value, since it's what is left of large parts that cancel, on which our codes have disagreed.", "At As, a coarser mesh of k-points changes the gradient by 12%.", "By Löwdin's projections, As's p orbital along the axis of Vzz holds 1.16 electrons, and the two across it 1.18 each on average. These counts move charge from anions to cations, so they compare only between sites with like neighbours, and to about 0.03 electron. In our tests an imbalance of under 0.2 electron followed the gradient poorly.", "At Ge, a coarser mesh of k-points may change the gradient by up to a quarter, or by 0.04 × 10²¹ V/m² where it is small.", "Where the asymmetry is near 1, Vzz's sign and axis say little."]}, "run_times": {"this_property": ["r²SCAN single point with electric field gradients, 2 runs (11 atoms): 19 s (576 k-points) and 33 s (1,296 k-points) on 16 vCPUs (AMD EPYC).", "r²SCAN single point (11 atoms, 576 k-points): 24 s on 16 vCPUs (AMD EPYC).", "Together these used 20 vCPU-minutes."]}}